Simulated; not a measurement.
{"formula": "HfZrN2", "space_group": "P6_3/mmc", "property": "Raman spectrum", "method": {"name": "harmonic modes at Γ, from force constants by perturbation theory in r²SCAN", "program": "The DFT code, with our own scripts for the modes and their symmetries", "known_error": "In our tests on 8 metals, half of 23 measured Raman lines were met within 2.1%, but three were 13 to 15% off."}, "notes": ["Only a few kinds of bond are examined in naming a mode's motion, so it may also stretch others.", "The lines' areas aren't calculated.", "The k-points can move a metal's low modes far: in our tests a denser mesh raised one by half in one metal, and made a large imaginary one real in another.", "The values leave out spin–orbit coupling."], "caution": "Some of these results are doubtful; see the notes after them.", "structure": {"cell": {"a": 3.193, "c": 10.766}, "sites": [["Hf", "2a", 0, 0, 0], ["Zr", "2c", "1/3", "2/3", 0.25], ["N", "4f", "1/3", "2/3", 0.6151]], "relaxed_in": "r²SCAN", "starting_structure": "a calculated one from the Alexandria database"}, "values": {"lines_allowed_by_symmetry": 4, "strongest_line_cm-1": null, "strongest_line_percent_of_area": null, "strongest_line_efficiency_1e-9_per_cm_per_sr": null, "total_efficiency_1e-9_per_cm_per_sr": null, "lines": [{"frequency_cm-1": 143, "symmetry": "E2g", "kinetic_energy_and_motion": "Zr 96%"}, {"frequency_cm-1": 523, "symmetry": "E2g", "kinetic_energy_and_motion": "N 96%; stretches Zr–N and Hf–N"}, {"frequency_cm-1": 529, "symmetry": "E1g", "kinetic_energy_and_motion": "N 100%; stretches Hf–N and Zr–N"}, {"frequency_cm-1": 580, "symmetry": "A1g", "kinetic_energy_and_motion": "N 100%; stretches Zr–N and Hf–N"}], "optical_modes_by_where_symmetry_allows_them": {"Raman": "A1g + E1g + 2E2g", "infrared": "2A2u + 2E1u", "neither Raman nor infrared": "2B1g + 2B2u + 2E2u"}}, "ground_state": {"method": "r²SCAN", "program": "dft", "energy_above_hull_meV_per_atom": 0, "magnetic_order": "none"}, "notes_on_the_results": {"notes": ["In r²SCAN the crystal has no gap, so any laser would be in resonance.", "A separate calculation of its harmonic spectrum, by frozen waves, found no imaginary mode at its own wavevectors.", "The remaining notes are on the crystal's structure and ground state.", "The ground state's bands, in r²SCAN, touch or overlap only slightly, and that functional can close a real gap."]}, "run_times": {"this_property": ["r²SCAN DFPT Γ-point phonons with their ground state (8 atoms, 1,280 k-points): 2.1 min on 16 vCPUs (AMD EPYC)."]}}